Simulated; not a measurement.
{"formula": "LiSrAlF6", "space_group": "P-31c", "property": "the elastic constants, and the bulk, shear and Young's moduli", "method": {"name": "small strains, starting from the crystal as relaxed in r²SCAN", "program": "our DFT code", "run_in": "r²SCAN", "as_run": ["Our DFT code strained the relaxed crystal, in r²SCAN."], "in_general": "The cell is strained slightly along each independent direction, its atoms are relaxed, and the elastic constants are read from the stresses, in the ground state's own method and magnetic order. The moduli are Hill's means for a dense polycrystal at 0 K. They say how a perfect crystal gives at first, and nothing of when it yields or breaks. Our DFT code, VASP or ABINIT gives the forces and stresses, and our own scripts fit the constants to them. Outside our DFT code they also relax the atoms, and they correct VASP's stress for its cutoff."}, "notes": ["Our DFT code strained the relaxed crystal, in r²SCAN."], "caution": "Some of these results are doubtful; see the notes after them.", "structure": {"cell": {"a": 5.06, "c": 10.295}, "sites": [["Li", "2c", "1/3", "2/3", 0.25], ["Sr", "2b", 0, 0, 0], ["Al", "2d", "2/3", "1/3", 0.25], ["F", "12i", 0.029, 0.3862, 0.6491]], "relaxed_in": "r²SCAN", "starting_structure": "a calculated one from the Materials Project"}, "values": {"bulk_modulus_in_GPa": 66, "shear_modulus_in_GPa": 32, "Young's_modulus_in_GPa": 82}, "notes_on_the_results": {"notes": ["Elastic constants in GPa (atoms relaxed under strains of about 1%, x along a and y in the plane of a and b): C₁₁ = 106, C₁₂ = 40.5, C₁₃ = 48.8, C₃₃ = 105, C₄₄ = 45.8, C₁₅ = 20.8.", "A polycrystal, by Hill's mean: bulk modulus 65.9 GPa, shear modulus 31.9 GPa, Young's modulus 82.4 GPa, Poisson's ratio 0.29. The crystal is so anisotropic that the mean is only a rough guide, since Reuss's and Voigt's bounds put the shear modulus between 27.0 and 36.8 GPa."]}, "run_times": {"this_calculation": ["Our DFT code, r²SCAN relaxation in a fixed cell for the elastic constants, 5 runs (18 atoms, 108 k-points): from 4 s (1 step) to 26 s (4 steps) on 16 vCPUs, summing to 70 s."]}}